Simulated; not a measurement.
{"formula": "Cs2AgSbCl6", "space_group": "Fm-3m", "property": "the gap in a hybrid whose share of exact exchange follows the crystal's screening", "method": {"name": "a dielectric-dependent hybrid, starting from the crystal as relaxed in r²SCAN+rVV10", "program": "dft", "run_in": "DD-r²SCANH with spin–orbit coupling", "in_general": "DD-r²SCANH is r²SCAN with a share 1/ε∞ of exact exchange at every range. Elements beyond Ni bring spin–orbit coupling, except beside some lanthanides. Zero-point motion, narrowing wide gaps by up to 1 eV, is omitted. Allowing for both, over 39 solids (Riemelmoser et al., 2026, Nat. Commun. 17, 8323) its mean error was 0.1 eV for gaps under 4.5 eV and 0.4 above. HSE06 rivals it only below 2 eV. The DFT code gives the permittivity and the levels, and our own scripts find the band edges among them.", "caveats": ["This hybrid has no fitted number, but its authors chose r²SCAN as its base by agreement with measured band gaps, and this crystal may have been among those compared."]}, "notes": ["That share is the inverse of the electronic permittivity, which by perturbation theory in r²SCAN is 4.21."], "structure": {"cell": {"a": 10.616}, "sites": [["Cs", "8c", 0.25, 0.25, 0.25], ["Ag", "4a", 0, 0, 0], ["Sb", "4b", 0.5, 0.5, 0.5], ["Cl", "24e", 0.2512, 0, 0]], "relaxed_in": "r²SCAN+rVV10", "starting_structure": "a measured one from the Crystallography Open Database"}, "values": {"band_gap_by_DD-r²SCANH_in_eV": 2.89, "excess_of_the_least_direct_gap_over_the_band_gap_by_DD-r²SCANH_in_eV": 1.07, "electronic_permittivity_by_r²SCAN": 4.21}, "notes_on_the_results": {"notes": ["The DFT code calculated the crystal as relaxed in r²SCAN+rVV10, with no atom moved, in the dielectric-dependent hybrid DD-r²SCANH, which here is r²SCAN with 23.8% exact exchange at every range.", "Band gap in DD-r²SCANH, with spin–orbit coupling: 2.89 eV, indirect, from X to L. The least direct gap is 3.95 eV, at X. Without the coupling the band gap is 2.94 eV."]}, "run_times": {"this_calculation": ["r²SCAN DFPT permittivity and Born charges with their ground state (10 atoms, 4×4×4 k-mesh, further k-points of its own for the field's response): 11 s on 16 vCPUs (AMD EPYC).", "r²SCAN-based global hybrid single point with band energies (10 atoms, 3×3×3 k-mesh, bands at 4 k-points): 46 s on 16 vCPUs (AMD EPYC).", "r²SCAN+SOC single point with band energies (10 atoms, 3×3×3 k-mesh, with a search for the band edges over many further k-points): 9 s on 16 vCPUs (AMD EPYC).", "r²SCAN-based global hybrid+SOC single point with band energies (10 atoms, 3×3×3 k-mesh, bands at 3 k-points): 2.3 min on 16 vCPUs (AMD EPYC).", "Together these used 54 vCPU-minutes."]}}